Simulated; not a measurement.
{"formula": "La3IrPt2", "space_group": "C2/m", "property": "Bader charges", "method": {"name": "r²SCAN, with Bader's analysis of the density", "program": "our DFT code", "known_error": "In our tests on over 100 crystals, our DFT code's and VASP's mean charges of an element differed by 0.01 e in the median, and by about 0.3 e at most, in perchlorates, where our DFT code's match a calculation with all the electrons."}, "notes": ["A Bader charge is not an oxidation state: in a salt it's usually smaller, and in an alloy it also counts how the atoms share the space.", "Our own script averages the atoms' charges, and gives any maximum of the density on a bond between two like atoms of a non-metal or metalloid to those atoms.", "Electrons between the atoms, as in an electride, count as an atom's unless the density has a maximum there.", "The values leave out spin–orbit coupling."], "values": {"mean_charges_e": {"La": 1.45, "Ir": -1.51, "Pt": -1.43}, "mean_basin_volumes_Å3": {"La": 22.9, "Ir": 29.3, "Pt": 29.4}}, "structure": {"cell": {"a": 13.927, "b": 4.59, "c": 9.815, "beta": 90.95}, "sites": [["La", "4i", 0.0286, 0, 0.3088], ["La", "4i", 0.3112, 0, 0.3621], ["La", "4i", 0.3663, 0, 0.971], ["Ir", "2a", 0, 0, 0], ["Ir", "2d", 0, 0.5, 0.5], ["Pt", "4i", 0.1659, 0, 0.8339], ["Pt", "4i", 0.3312, 0, 0.666]], "relaxed_in": "r²SCAN", "starting_structure": "a calculated one from the Alexandria database"}, "ground_state": {"method": "r²SCAN", "program": "our DFT code", "energy_above_hull_meV_per_atom": 11, "magnetic_order": "none"}, "run_times": {"this_property": ["Our DFT code, r²SCAN single point with Bader charges (12 atoms, 288 k-points): 22 s on 16 vCPUs (AMD EPYC)."]}}